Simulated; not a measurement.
{"formula": "Rb2AgCrSe4", "space_group": "Fddd", "property": "electric field gradients and quadrupole couplings", "method": {"name": "r²SCAN+rVV10", "program": "dft", "known_error": "In our tests on 74 crystals, none a known magnet or with a U, 83 quadrupole couplings lay typically 10% from the measured ones, but small ones can be far off, and in four salts with nearly degenerate d orbitals Fe's Mössbauer splittings were mostly 1.6 to 3 times too large."}, "notes": ["The gradients are for atoms at rest. Vzz is the tensor's principal value of largest size. A coupling is the size of eQVzz/h, for the isotope's tabulated quadrupole moment Q (Stone, IAEA, INDC(NDS)-0833, 2021).", "The gradients are those of the magnetic state, whose order, uneven filling of the orbitals or slight distortion can give a site a gradient or an asymmetry that the structure's symmetry forbids. Where it makes a site's atoms differ, the largest is given. An NQR line leaves out the hyperfine field of that order, which would split it.", "The remaining notes are on the crystal's structure and ground state.", "Without a U, r²SCAN+rVV10 can turn an insulating sulfide or selenide with moments into a metal, as r²SCAN did GaV₄S₈ in our tests, though most such metals had no gap in HSE06 either.", "r²SCAN+rVV10 can give a metal moments that are too large, or that the real one lacks, and can choose the wrong order."], "caution": "Some of these results are doubtful; see the notes after them.", "values": {"sites": {"Rb": {"Vzz_1e21_V_per_m2": 1.62, "asymmetry": 0.2, "Vzz_axis": "at 80° to its shortest bond (to Se)", "isotope": "87Rb", "quadrupole_coupling_size_MHz": 5.22, "highest_NQR_line_MHz": 2.63}, "Ag": {"Vzz_1e21_V_per_m2": -5.04, "asymmetry": 0.04}, "Cr": {"Vzz_1e21_V_per_m2": 2.13, "asymmetry": 0.14, "isotope": "53Cr", "quadrupole_coupling_size_MHz": 7.74, "highest_NQR_line_MHz": 3.88}, "Se": {"Vzz_1e21_V_per_m2": -8.99, "asymmetry": 0.59}}}, "structure": {"origin_choice": 2, "cell": {"a": 6.088, "b": 13.247, "c": 23.617}, "sites": [["Rb", "16g", 0.125, 0.125, 0.4437], ["Ag", "8a", 0.125, 0.125, 0.125], ["Cr", "8b", 0.125, 0.125, 0.625], ["Se", "32h", 0.0839, 0.2737, 0.932]], "relaxed_in": "r²SCAN+rVV10", "starting_structure": "a calculated one, made by putting other elements into a structure from the Materials Project or the Crystallography Open Database and relaxing it with the learned potential PET-OMat"}, "ground_state": {"method": "r²SCAN+rVV10", "program": "dft", "energy_above_hull_meV_per_atom": 96, "magnetic_order": "ferromagnetic", "kind_of_order_is_decided_in_this_method": false}, "notes_on_the_results": {"notes": ["At Ag, Cr and Se, a coarser mesh of k-points may change the gradient by up to a quarter, or by 0.04 × 10²¹ V/m² where it is small.", "The remaining notes are on the crystal's structure and ground state.", "The magnetic order is undecided, since the lowest states are too close to rank with confidence."]}, "run_times": {"this_property": ["r²SCAN+rVV10 single point with electric field gradients, 2 runs (16 atoms, spin-polarised): 2.1 min (225 k-points) and 2.5 min (540 k-points) on 16 vCPUs (Intel Xeon)."]}}